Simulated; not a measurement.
{"formula": "La2IrGe3", "space_group": "P6/mmm", "property": "Mössbauer parameters", "of": {"nucleus": "193Ir"}, "method": {"name": "r²SCAN", "program": "dft", "known_error": "These runs use's own PAW data, which differ from the ground state's."}, "notes": ["Spin–orbit coupling is left out, which can move the gradients at and beside Ir. In our tests it moved some heavy elements' by next to nothing, and Bi's in Bi₂Se₃ by over half.", "The line was fitted to shifts from −2.26 to +0.26 mm/s, so one outside that range may be further off."], "caution": "The crystal's structure or ground state is in some doubt; see the notes after the results.", "values": {"sites": {"Ir": {"isomer_shift_mm_per_s": 0.34, "quadrupole_splitting_mm_per_s": 4.91, "Vzz_1e21_V_per_m2": 31.8, "asymmetry": 0, "Vzz_axis": "along c"}}}, "structure": {"cell": {"a": 8.548, "c": 4.355}, "sites": [["La", "1a", 0, 0, 0], ["La", "3f", 0.5, 0, 0], ["Ir", "2d", "1/3", "2/3", 0.5], ["Ge", "6m", 0.1688, 0.3376, 0.5]], "relaxed_in": "r²SCAN", "starting_structure": "a guess, made by putting other elements into another crystal's structure, and relaxing or resizing it with learned potentials"}, "ground_state": {"method": "r²SCAN", "program": "dft", "energy_above_hull_meV_per_atom": 0, "magnetic_order": "none"}, "notes_on_the_results": {"notes": ["The parameters are for atoms at rest. Velocities are for the γ ray of 73 keV. The splitting has the sign of eQVzz, for the ground level's tabulated quadrupole moment Q of +751 mb (Stone, IAEA, INDC(NDS)-0833, 2021).", "By Löwdin's projections in the DFT code, Ir's d orbitals hold 8.15 electrons, and dxy + dx²−y² − (dxz + dyz)/2 − dz² is −0.15, with z along the axis of Vzz. These counts move charge from anions to cations, so they compare only between sites with like neighbours, and to about 0.03 electron. A positive imbalance makes Vzz more positive, but uneven p orbitals, which aren't counted, often outweigh it.", "The isomer shift is against Ir metal, from the density at the nucleus by a straight line that is fitted to the measured shifts of 7 sites. So few sites make the known error itself unsure, and five of them are complex ions, which we calculated in salts of our own choice.", "The remaining notes are on the crystal's structure and ground state.", "Learned potentials relaxed some other structures of this formula and put them higher, and DFT didn't calculate them, so one may still be lower."]}, "run_times": {"this_property": ["r²SCAN single point with electric field gradients (12 atoms, 960 k-points): 70 s on 4 vCPUs (Intel Xeon).", "r²SCAN single point with electric field gradients on a coarser k-mesh as a check (12 atoms, 432 k-points): 47 s on 4 vCPUs (Intel Xeon).", "r²SCAN single point (12 atoms, 432 k-points): 30 s on 4 vCPUs (AMD EPYC).", "Together these used 9.8 vCPU-minutes."]}}